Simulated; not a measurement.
{"formula": "CaIn2Bi2", "space_group": "P6_3/mmc", "property": "phonon-limited electrical resistivity", "method": {"name": "An attempt at harmonic phonons and their coupling to the electrons by linear response in PBEsol, with spin–orbit coupling", "program": "dft", "known_error": "In our tests on 16 heavy metals it gave 0.6 to 1.3 times the measured resistivities, and typically 0.85 times."}, "notes": ["The second relaxation and the linear response have no dispersion forces.", "The second relaxation has no spin–orbit coupling.", "It's in PBEsol since we don't run r²SCAN's linear response with spin–orbit coupling."], "values": {"resistivity_300K_microohm_cm": null}, "structure": {"cell": {"a": 4.577, "c": 18.593}, "sites": [["Ca", "2a", 0, 0, 0], ["In", "4f", "1/3", "2/3", 0.1747], ["Bi", "4f", "1/3", "2/3", 0.6044]], "relaxed_in": "r²SCAN+rVV10", "starting_structure": "a calculated one, made by putting other elements into a structure from the Materials Project or the Crystallography Open Database and relaxing it with the learned potential PET-OMat"}, "ground_state": {"method": "r²SCAN+rVV10", "program": "dft", "energy_above_hull_meV_per_atom": 3, "magnetic_order": "none"}, "notes_on_the_results": {"notes": ["No value is given. In PBEsol it has an imaginary harmonic phonon, of 1.4i meV at q = (0.5, 0, 0) in the reciprocal axes of the cell that is given, which is small enough to be an error of the meshes or the functional. In that phonon, In has 51% of the atoms' mean square displacement, Bi 26% and Ca 22%. That displacement is 73% along c and 27% in the plane of a and b. Of the mean square motion between In and its nearest neighbours (In and Bi), nearly all is across the bonds. There were 2 runs, in which the phonons' mesh, the k-points and the Fermi surface's mesh stood for supercells of the following widths. At 14, 28 and 83 Å, some phonons came out imaginary between the calculated wavevectors. At 18, 37 and 110 Å, a calculated phonon was imaginary, at 1.4i meV. No larger mesh was tried, by our limits on a calculation's memory and time. For the linear response, the crystal was first relaxed again in PBEsol, where its volume is 0.5% smaller.", "The remaining notes are on the crystal's structure and ground state.", "Spin–orbit coupling takes the ground state's density of states at the Fermi level from 0.05 to 0.10 per eV per atom."]}, "run_times": {"this_property": ["PBEsol single point, 2 runs (10 atoms): 10 s (50 k-points) and 20 s (363 k-points) on 4 vCPUs (Intel Xeon).", "PBEsol relaxation, 2 runs (10 atoms): 21 s (128 k-points, 4 steps) and 46 s (98 k-points, 7 steps) on 4 vCPUs (Intel Xeon).", "PBEsol+SOC DFPT electron–phonon coupling with its ground state, Boltzmann resistivity and Eliashberg equations, completed despite an imaginary phonon, 2 runs (10 atoms): 63 min (128 k-points, 16-point q-mesh, 3,456-point fine k- and q-mesh) and 78 min (72 k-points, 9-point q-mesh, 1,944-point fine k- and q-mesh) on 60 vCPUs (Intel Xeon).", "Together these used 141 vCPU-hours."]}}